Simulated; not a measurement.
{"formula": "RbScIn2Cl6", "space_group": "R-3", "property": "spin–orbit splittings at the band edges", "method": {"name": "r²SCAN with spin–orbit coupling", "program": "dft", "known_error": "In our tests on 11 semiconductors with no atom heavier than tellurium, r²SCAN's split-off energies were typically 5% under the measured ones (in Carrier and Wei, arXiv:cond-mat/0403409), while its gaps are usually too narrow, and its spin splittings have had only one test against measurement (Sakano et al., arXiv:1205.3005)."}, "notes": ["The bands, and so the gap, were made self-consistent with spin–orbit coupling, with no atom moved.", "The crystal has an inversion, which with time reversal keeps every level twofold, so no band's spins are split.", "Coordinates of k are in the reciprocal axes of the conventional cell.", "The remaining notes are on the crystal's structure and ground state.", "The gap of a halide in r²SCAN+rVV10 is typically 25 to 35% too narrow, by our tests."], "caution": "The crystal's structure or ground state is in some doubt; see the notes after the results.", "structure": {"cell": {"a": 8.134, "c": 15.987}, "sites": [["Rb", "3a", 0, 0, 0], ["Sc", "3b", 0, 0, 0.5], ["In", "6c", 0, 0, 0.2664], ["Cl", "18f", 0.0315, 0.2596, 0.5926]], "relaxed_in": "r²SCAN+rVV10", "starting_structure": "a calculated one from the Alexandria database"}, "values": {"r²SCAN_gap_without_the_coupling_eV": 3.27, "r²SCAN_gap_with_the_coupling_eV": 3.26, "valence_top_at": "zone-boundary point k = (0, 0, 1.5)", "conduction_bottom_at": "Γ", "valence_spin_splitting_meV": 0, "valence_spin_splitting_coefficient_α_eV_Å": 0, "conduction_spin_splitting_meV": 0, "conduction_spin_splitting_coefficient_α_eV_Å": 0}, "ground_state": {"method": "r²SCAN+rVV10", "program": "dft", "energy_above_hull_meV_per_atom": 32, "magnetic_order": "none"}, "notes_on_the_results": {"notes": ["Without the coupling, the conduction edge at Γ has three levels within 101 meV. With it, the second pair of levels there lies 10 meV higher than the first, and the third 109 meV higher. The closest fit to one threefold level has a split-off energy of 17 meV. That doesn't count as a value, since unrelated levels can fit so small an energy by chance.", "Without the coupling, the valence edge isn't a threefold level that lies clear of the other bands, so it gets no split-off energy.", "The remaining notes are on the crystal's structure and ground state.", "The crystal's relaxation moved far from the starting structure.", "The crystal's relaxation began in space group R3 with 10 atoms in the primitive cell, and ended within 0.03 Å of the higher symmetry of space group R-3."]}, "run_times": {"this_property": ["r²SCAN single point, 2 runs (10 atoms): 9 s (50 k-points) and 22 s (162 k-points) on 4 vCPUs (Intel Xeon).", "r²SCAN single point with band energies, 2 runs (10 atoms, 50 k-points): 16 s (bands at 22 k-points) and 21 s (bands at 46 k-points) on 4 vCPUs (Intel Xeon).", "r²SCAN+SOC single point with band energies (10 atoms, 50 k-points, with a search for the band edges over many further k-points): 14 s on 16 vCPUs (Intel Xeon).", "Together these used 8.3 vCPU-minutes."]}}